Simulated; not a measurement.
{"formula": "Cu2CdGeSe4", "space_group": "Pmn2_1", "property": "electric field gradients and quadrupole couplings", "method": {"name": "r²SCAN", "program": "dft", "known_error": "In our tests on 74 crystals, 83 quadrupole couplings of various elements lay typically 10% from the measured ones, and within 25% four times in five, though small ones can be far off."}, "notes": ["The gradients are for atoms at rest. Vzz is the tensor's principal value of largest size. A coupling is the size of eQVzz/h, for the isotope's tabulated quadrupole moment Q (Stone, IAEA, INDC(NDS)-0833, 2021). A site's number counts its element's sites in the structure's order.", "The remaining notes are on the crystal's structure and ground state.", "r²SCAN puts Cu's and Ag's filled d levels too high, so such a compound's gap is typically 0.6 to 1.1 eV too narrow, and can close."], "caution": "Some of these results are doubtful; see the notes after them.", "structure": {"cell": {"a": 8.102, "b": 6.891, "c": 6.62}, "sites": [["Cu", "4b", 0.2486, 0.1723, 0], ["Cd", "2a", 0, 0.3446, 0.4961], ["Ge", "2a", 0, 0.6745, 0.995], ["Se", "2a", 0, 0.3389, 0.8984], ["Se", "2a", 0, 0.7048, 0.3575], ["Se", "4b", 0.2336, 0.8463, 0.8627]], "relaxed_in": "r²SCAN", "starting_structure": "a calculated one from the Open Quantum Materials Database"}, "values": {"sites": {"Cu": {"Vzz_1e21_V_per_m2": -1.52, "asymmetry": 0.85, "Vzz_axis": "at 82° to its shortest bond (to Se)", "isotope": "63Cu", "quadrupole_coupling_size_MHz": 8.11, "highest_NQR_line_MHz": 4.51}, "Cd": {"Vzz_1e21_V_per_m2": 1.69, "asymmetry": 0.3}, "Ge": {"Vzz_1e21_V_per_m2": 0.58, "asymmetry": 0.44, "isotope": "73Ge", "quadrupole_coupling_size_MHz": 2.74, "highest_NQR_line_MHz": 0.45}, "Se1": {"Vzz_1e21_V_per_m2": 27.6, "asymmetry": 0.35}, "Se2": {"Vzz_1e21_V_per_m2": 28.3, "asymmetry": 0.23}, "Se3": {"Vzz_1e21_V_per_m2": 26.5, "asymmetry": 0.26}}}, "ground_state": {"method": "r²SCAN", "program": "dft", "energy_above_hull_meV_per_atom": 6, "magnetic_order": "none"}, "notes_on_the_results": {"notes": ["By Löwdin's projections, Cu's d orbitals hold 9.82 electrons, and dxy + dx²−y² − (dxz + dyz)/2 − dz² is −0.02, with z along the axis of Vzz. These counts move charge from anions to cations, so they compare only between sites with like neighbours, and to about 0.03 electron. A positive imbalance makes Vzz more positive, but uneven p orbitals, which aren't counted, often outweigh it.", "Where the asymmetry is near 1, Vzz's sign and axis say little."]}, "run_times": {"this_property": ["r²SCAN single point with electric field gradients (16 atoms, 120 k-points): 65 s on 4 vCPUs (AMD EPYC).", "r²SCAN single point (16 atoms, 120 k-points): 82 s on 4 vCPUs (AMD EPYC).", "Together these used 9.8 vCPU-minutes."]}}